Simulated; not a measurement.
{"material": "amorphous Ti₀.₆Hf₀.₄O₂ on 4H-SiC", "family": "amorphous insulators on GaN and silicon carbide", "design": {"channel": "4H-SiC", "host": "Ti", "guest": "Hf", "share": 0.4, "nitrogen": 0}, "what": "one periodic stack of amorphous Ti₀.₆Hf₀.₄O₂ and 4H-SiC(0001), with two interfaces", "formula": "Hf13Ti19C120H24O76Si120", "method": "Quenched from the melt with the learned potential PET-MAD, and partly relaxed in r²SCAN with the channel's inner planes held. The barriers use this stack's line-up, HSE06 edges for the channel, and dielectric-dependent PBE0 edges for the vibrating glass. The channel is two mirrored halves, whose backs are capped with hydrogen and face each other across a gap.", "check_against_measurements": {"summary": "Barriers for holes were compared with 18 photoemission values from three groups, mostly of simple oxides on GaN. A change of insulator within one group's values was 0.63 eV off, against 1.03 eV for predicting no change, but among the metal oxides alone it was hardly better than predicting no change. Barriers for electrons failed the same check (1.6 eV off, no better than no change), and oxynitrides, the interface's own dipole and the other properties are unchecked.", "properties": {"barrier for holes": {"bar": "missed, with an error in a change of 0.63 eV, where 0.5 was allowed and predicting no change gives 1.03", "least_change_taken_as_resolved": "0.65 eV"}}, "failed": {"barrier for electrons": "an error in a change of 1.63 eV, against a bar of 0.50 and 1.60 for predicting no change"}}, "known_limit": "Against 12 measured cases on GaN and SiC, ten of this method's conduction edges were within about 0.8 eV, as often high as low. MgO's was about 3 eV too low, and that of an oxide of Al and Ti 1.5 eV too high. So a change in the barrier for electrons between insulators was no better than predicting none.", "caveats": ["By our own rule, a cell is partly crystallised if its cations' strongest Bragg peak is over half a perfect crystal's. Glassy ones have 0.15 to 0.4 of it, and some lie between.", "The hybrid's gaps of these glasses can miss those of real films by about 2 eV either way. Silica's is 9.9 eV against a measured 8.9 (Afanas'ev and Stesmans, 2000), and MgO's barriers on GaN are 2.3 eV for holes and 0.1 for electrons, against a measured 1.2 and 2.8 (Supardan and colleagues, 2019)."], "quench_ps": 13.8, "partly_crystallised": false, "strongest_bragg_peak_of_the_cations": 0.335, "barriers_ev": {"electrons": -0.181, "holes": 1.957}, "r2scan_gap_at_one_k_point_ev": 1.708, "largest_force_left_ev_angstrom": 0.196, "structure_from_learned_potential": {"lattice_angstrom": [[9.228, 5.328, 0.0], [-9.228, 5.328, 0.0], [0.0, 0.0, 43.284]], "sites_fractional": [["Si", 0.0037, 0.5059, 0.6347], ["Si", 0.1682, 0.8364, 0.6332], ["Si", 0.9948, 0.9952, 0.635], ["Si", 0.1622, 0.3276, 0.635], ["Si", 0.3338, 0.6675, 0.6348], ["Si", 0.3346, 0.168, 0.6312], ["Si", 0.4952, 0.4978, 0.6342], ["Si", 0.6629, 0.8288, 0.6338], ["Si", 0.498, 0.0034, 0.633], ["Si", 0.6695, 0.3353, 0.6322], ["Si", 0.8304, 0.6654, 0.6328], ["Si", 0.8293, 0.1653, 0.6316], ["C", 0.1694, 0.6698, 0.6193], ["C", 0.3316, 0.0006, 0.6175], ["C", 0.1624, 0.163, 0.6193], ["C", 0.3283, 0.4975, 0.6198], ["C", 0.499, 0.834, 0.6196], ["C", 0.5013, 0.3359, 0.6184], ["C", 0.6625, 0.6633, 0.6187], ["C", 0.8305, 0.9964, 0.619], ["C", 0.6649, 0.1671, 0.6176], ["C", 0.8366, 0.5023, 0.6187], ["C", 0.9992, 0.8332, 0.6193], ["C", 0.0001, 0.3354, 0.6198], ["Si", 0.1674, 0.6672, 0.5754], ["Si", 0.3328, 0.9997, 0.5746], ["Si", 0.1652, 0.1657, 0.5754], ["Si", 0.3321, 0.4995, 0.5757], ["Si", 0.4997, 0.8333, 0.5755], ["Si", 0.5004, 0.3343, 0.5749], ["Si", 0.6655, 0.6658, 0.5752], ["Si", 0.8328, 0.9988, 0.5753], ["Si", 0.6661, 0.1665, 0.5746], ["Si", 0.8344, 0.5005, 0.5751], ["Si", 0.0001, 0.8338, 0.5754], ["Si", 0.0006, 0.3344, 0.5756], ["C", 0.1667, 0.5, 0.5605], ["C", 0.3333, 0.8333, 0.5605], ["C", 0.1667, 1.0, 0.5605], ["C", 0.3333, 0.3333, 0.5605], ["C", 0.5, 0.6667, 0.5605], ["C", 0.5, 0.1667, 0.5605], ["C", 0.6667, 0.5, 0.5605], ["C", 0.8333, 0.8333, 0.5605], ["C", 0.6667, 1.0, 0.5605], ["C", 0.8333, 0.3333, 0.5605], ["C", 0.0, 0.6667, 0.5605], ["C", 0.0, 0.1667, 0.5605], ["Si", 0.1667, 0.5, 0.5168], ["Si", 0.3333, 0.8333, 0.5168], ["Si", 0.1667, 1.0, 0.5168], ["Si", 0.3333, 0.3333, 0.5168], ["Si", 0.5, 0.6667, 0.5168], ["Si", 0.5, 0.1667, 0.5168], ["Si", 0.6667, 0.5, 0.5168], ["Si", 0.8333, 0.8333, 0.5168], ["Si", 0.6667, 1.0, 0.5168], ["Si", 0.8333, 0.3333, 0.5168], ["Si", 0.0, 0.6667, 0.5168], ["Si", 0.0, 0.1667, 0.5168], ["C", 0.1667, 0.6667, 0.5022], ["C", 0.3333, 0.0, 0.5022], ["C", 0.1667, 0.1667, 0.5022], ["C", 0.3333, 0.5, 0.5022], ["C", 0.5, 0.8333, 0.5022], ["C", 0.5, 0.3333, 0.5022], ["C", 0.6667, 0.6667, 0.5022], ["C", 0.8333, 0.0, 0.5022], ["C", 0.6667, 0.1667, 0.5022], ["C", 0.8333, 0.5, 0.5022], ["C", 0.0, 0.8333, 0.5022], ["C", 0.0, 0.3333, 0.5022], ["Si", 0.1667, 0.6667, 0.4586], ["Si", 0.3333, 0.0, 0.4586], ["Si", 0.1667, 0.1667, 0.4586], ["Si", 0.3333, 0.5, 0.4586], ["Si", 0.5, 0.8333, 0.4586], ["Si", 0.5, 0.3333, 0.4586], ["Si", 0.6667, 0.6667, 0.4586], ["Si", 0.8333, 0.0, 0.4586], ["Si", 0.6667, 0.1667, 0.4586], ["Si", 0.8333, 0.5, 0.4586], ["Si", 0.0, 0.8333, 0.4586], ["Si", 0.0, 0.3333, 0.4586], ["C", 1.0, 0.5, 0.4442], ["C", 0.1667, 0.8333, 0.4442], ["C", 0.0, 0.0, 0.4442], ["C", 0.1667, 0.3333, 0.4442], ["C", 0.3333, 0.6667, 0.4442], ["C", 0.3333, 0.1667, 0.4442], ["C", 0.5, 0.5, 0.4442], ["C", 0.6667, 0.8333, 0.4442], ["C", 0.5, 1.0, 0.4442], ["C", 0.6667, 0.3333, 0.4442], ["C", 0.8333, 0.6667, 0.4442], ["C", 0.8333, 0.1667, 0.4442], ["Si", 1.0, 0.5, 0.4004], ["Si", 0.1667, 0.8333, 0.4004], ["Si", 0.0, 0.0, 0.4004], ["Si", 0.1667, 0.3333, 0.4004], ["Si", 0.3333, 0.6667, 0.4004], ["Si", 0.3333, 0.1667, 0.4004], ["Si", 0.5, 0.5, 0.4004], ["Si", 0.6667, 0.8333, 0.4004], ["Si", 0.5, 1.0, 0.4004], ["Si", 0.6667, 0.3333, 0.4004], ["Si", 0.8333, 0.6667, 0.4004], ["Si", 0.8333, 0.1667, 0.4004], ["C", 0.1667, 0.6667, 0.3859], ["C", 0.3333, 0.0, 0.3859], ["C", 0.1667, 0.1667, 0.3859], ["C", 0.3333, 0.5, 0.3859], ["C", 0.5, 0.8333, 0.3859], ["C", 0.5, 0.3333, 0.3859], ["C", 0.6667, 0.6667, 0.3859], ["C", 0.8333, 0.0, 0.3859], ["C", 0.6667, 0.1667, 0.3859], ["C", 0.8333, 0.5, 0.3859], ["C", 0.0, 0.8333, 0.3859], ["C", 0.0, 0.3333, 0.3859], ["H", 0.1667, 0.6667, 0.3611], ["H", 0.3333, 0.0, 0.3611], ["H", 0.1667, 0.1667, 0.3611], ["H", 0.3333, 0.5, 0.3611], ["H", 0.5, 0.8333, 0.3611], ["H", 0.5, 0.3333, 0.3611], ["H", 0.6667, 0.6667, 0.3611], ["H", 0.8333, 0.0, 0.3611], ["H", 0.6667, 0.1667, 0.3611], ["H", 0.8333, 0.5, 0.3611], ["H", 0.0, 0.8333, 0.3611], ["H", 0.0, 0.3333, 0.3611], ["Si", 0.9951, 0.4997, 0.9998], ["Si", 0.1652, 0.8365, 0.9992], ["Si", 0.0027, 0.0029, 0.9997], ["Si", 0.1654, 0.3343, 0.0005], ["Si", 0.3337, 0.6683, 0.9999], ["Si", 0.3318, 0.1684, 0.0002], ["Si", 0.5006, 0.5024, 0.0009], ["Si", 0.668, 0.8381, 0.9992], ["Si", 0.5003, 0.0027, 0.9992], ["Si", 0.6592, 0.331, 0.9988], ["Si", 0.8343, 0.6674, 0.9995], ["Si", 0.8282, 0.1669, 0.0025], ["C", 0.1641, 0.6673, 0.0133], ["C", 0.3327, 0.0008, 0.0139], ["C", 0.1669, 0.1693, 0.0148], ["C", 0.3322, 0.5012, 0.0144], ["C", 0.4996, 0.8355, 0.0141], ["C", 0.4972, 0.3341, 0.0149], ["C", 0.6683, 0.6704, 0.0138], ["C", 0.835, 0.0023, 0.0145], ["C", 0.6628, 0.1678, 0.0153], ["C", 0.8288, 0.4979, 0.0138], ["C", 0.9994, 0.8348, 0.0146], ["C", 0.9984, 0.3353, 0.0146], ["Si", 0.1661, 0.6669, 0.0577], ["Si", 0.3333, 0.0, 0.0578], ["Si", 0.1668, 0.1671, 0.0582], ["Si", 0.3331, 0.5001, 0.0582], ["Si", 0.5, 0.8339, 0.0578], ["Si", 0.4996, 0.3333, 0.0582], ["Si", 0.6673, 0.6677, 0.0578], ["Si", 0.8337, 0.9999, 0.0581], ["Si", 0.6655, 0.1669, 0.0584], ["Si", 0.8323, 0.4993, 0.0578], ["Si", 0.9999, 0.8336, 0.058], ["Si", 0.9998, 0.334, 0.0583], ["C", 0.1667, 0.5, 0.0726], ["C", 0.3333, 0.8333, 0.0726], ["C", 0.1667, 1.0, 0.0726], ["C", 0.3333, 0.3333, 0.0726], ["C", 0.5, 0.6667, 0.0726], ["C", 0.5, 0.1667, 0.0726], ["C", 0.6667, 0.5, 0.0726], ["C", 0.8333, 0.8333, 0.0726], ["C", 0.6667, 1.0, 0.0726], ["C", 0.8333, 0.3333, 0.0726], ["C", 0.0, 0.6667, 0.0726], ["C", 0.0, 0.1667, 0.0726], ["Si", 0.1667, 0.5, 0.1163], ["Si", 0.3333, 0.8333, 0.1163], ["Si", 0.1667, 1.0, 0.1163], ["Si", 0.3333, 0.3333, 0.1163], ["Si", 0.5, 0.6667, 0.1163], ["Si", 0.5, 0.1667, 0.1163], ["Si", 0.6667, 0.5, 0.1163], ["Si", 0.8333, 0.8333, 0.1163], ["Si", 0.6667, 1.0, 0.1163], ["Si", 0.8333, 0.3333, 0.1163], ["Si", 0.0, 0.6667, 0.1163], ["Si", 0.0, 0.1667, 0.1163], ["C", 0.1667, 0.6667, 0.1309], ["C", 0.3333, 0.0, 0.1309], ["C", 0.1667, 0.1667, 0.1309], ["C", 0.3333, 0.5, 0.1309], ["C", 0.5, 0.8333, 0.1309], ["C", 0.5, 0.3333, 0.1309], ["C", 0.6667, 0.6667, 0.1309], ["C", 0.8333, 0.0, 0.1309], ["C", 0.6667, 0.1667, 0.1309], ["C", 0.8333, 0.5, 0.1309], ["C", 0.0, 0.8333, 0.1309], ["C", 0.0, 0.3333, 0.1309], ["Si", 0.1667, 0.6667, 0.1745], ["Si", 0.3333, 0.0, 0.1745], ["Si", 0.1667, 0.1667, 0.1745], ["Si", 0.3333, 0.5, 0.1745], ["Si", 0.5, 0.8333, 0.1745], ["Si", 0.5, 0.3333, 0.1745], ["Si", 0.6667, 0.6667, 0.1745], ["Si", 0.8333, 0.0, 0.1745], ["Si", 0.6667, 0.1667, 0.1745], ["Si", 0.8333, 0.5, 0.1745], ["Si", 0.0, 0.8333, 0.1745], ["Si", 0.0, 0.3333, 0.1745], ["C", 1.0, 0.5, 0.1889], ["C", 0.1667, 0.8333, 0.1889], ["C", 0.0, 0.0, 0.1889], ["C", 0.1667, 0.3333, 0.1889], ["C", 0.3333, 0.6667, 0.1889], ["C", 0.3333, 0.1667, 0.1889], ["C", 0.5, 0.5, 0.1889], ["C", 0.6667, 0.8333, 0.1889], ["C", 0.5, 1.0, 0.1889], ["C", 0.6667, 0.3333, 0.1889], ["C", 0.8333, 0.6667, 0.1889], ["C", 0.8333, 0.1667, 0.1889], ["Si", 1.0, 0.5, 0.2327], ["Si", 0.1667, 0.8333, 0.2327], ["Si", 0.0, 0.0, 0.2327], ["Si", 0.1667, 0.3333, 0.2327], ["Si", 0.3333, 0.6667, 0.2327], ["Si", 0.3333, 0.1667, 0.2327], ["Si", 0.5, 0.5, 0.2327], ["Si", 0.6667, 0.8333, 0.2327], ["Si", 0.5, 1.0, 0.2327], ["Si", 0.6667, 0.3333, 0.2327], ["Si", 0.8333, 0.6667, 0.2327], ["Si", 0.8333, 0.1667, 0.2327], ["C", 0.1667, 0.6667, 0.2473], ["C", 0.3333, 0.0, 0.2473], ["C", 0.1667, 0.1667, 0.2473], ["C", 0.3333, 0.5, 0.2473], ["C", 0.5, 0.8333, 0.2473], ["C", 0.5, 0.3333, 0.2473], ["C", 0.6667, 0.6667, 0.2473], ["C", 0.8333, 0.0, 0.2473], ["C", 0.6667, 0.1667, 0.2473], ["C", 0.8333, 0.5, 0.2473], ["C", 0.0, 0.8333, 0.2473], ["C", 0.0, 0.3333, 0.2473], ["H", 0.1667, 0.6667, 0.272], ["H", 0.3333, 0.0, 0.272], ["H", 0.1667, 0.1667, 0.272], ["H", 0.3333, 0.5, 0.272], ["H", 0.5, 0.8333, 0.272], ["H", 0.5, 0.3333, 0.272], ["H", 0.6667, 0.6667, 0.272], ["H", 0.8333, 0.0, 0.272], ["H", 0.6667, 0.1667, 0.272], ["H", 0.8333, 0.5, 0.272], ["H", 0.0, 0.8333, 0.272], ["H", 0.0, 0.3333, 0.272], ["O", 0.0277, 0.0137, 0.9623], ["O", 0.1198, 0.0568, 0.7896], ["Ti", 0.7411, 0.969, 0.8413], ["O", 0.3639, 0.319, 0.766], ["O", 0.5886, 0.9941, 0.8467], ["O", 0.8608, 0.8208, 0.7658], ["Ti", 0.5941, 0.6151, 0.816], ["O", 0.9317, 0.445, 0.8473], ["Ti", 0.5024, 0.1733, 0.9315], ["O", 0.293, 0.8497, 0.7218], ["O", 0.8393, 0.231, 0.7248], ["O", 0.633, 0.155, 0.9108], ["O", 0.664, 0.667, 0.7255], ["Ti", 0.1281, 0.6777, 0.7026], ["O", 0.2037, 0.5559, 0.8467], ["O", 0.3763, 0.5052, 0.7258], ["O", 0.344, 0.6702, 0.6735], ["O", 0.0095, 0.879, 0.8447], ["O", 0.5251, 0.1059, 0.7264], ["O", 0.885, 0.1153, 0.9139], ["O", 0.3367, 0.6673, 0.9623], ["O", 0.7804, 0.886, 0.8728], ["O", 0.633, 0.3152, 0.9615], ["Ti", 0.4968, 0.6725, 0.6977], ["Hf", 0.5074, 0.112, 0.8298], ["O", 0.2193, 0.4307, 0.788], ["O", 0.1664, 0.1482, 0.8979], ["O", 0.4808, 0.3309, 0.9061], ["O", 0.5063, 0.5062, 0.9635], ["O", 0.1136, 0.8015, 0.7725], ["Ti", 0.3092, 0.5849, 0.7613], ["O", 0.2017, 0.8008, 0.86], ["O", 0.3915, 0.5337, 0.9074], ["Hf", 0.9902, 0.3167, 0.9385], ["O", 0.67, 0.0031, 0.7697], ["O", 0.5147, 0.0181, 0.9612], ["O", 0.6979, 0.2462, 0.8056], ["O", 0.9748, 0.9841, 0.6739], ["O", 0.1783, 0.8448, 0.6717], ["Hf", 0.3186, 0.2995, 0.7038], ["O", 0.8284, 0.673, 0.6701], ["O", 0.0629, 0.364, 0.8952], ["O", 0.7411, 0.62, 0.8446], ["O", 0.9059, 0.6338, 0.7999], ["Ti", 0.1634, 0.2254, 0.7722], ["O", 0.5011, 0.8392, 0.9094], ["Ti", 0.5336, 0.4757, 0.7542], ["Ti", 0.0091, 0.8556, 0.7938], ["Ti", 0.1691, 0.9416, 0.8699], ["O", 0.6496, 0.8036, 0.6718], ["O", 0.0381, 0.8689, 0.9077], ["O", 0.5184, 0.6335, 0.7762], ["O", 0.6858, 0.3436, 0.6693], ["O", 0.1507, 0.3309, 0.9624], ["O", 0.7057, 0.6554, 0.9078], ["Hf", 0.8614, 0.7895, 0.7071], ["O", 0.8513, 0.6618, 0.9622], ["O", 0.1525, 0.2983, 0.6733], ["O", 0.3275, 0.16, 0.9621], ["O", 0.1215, 0.2309, 0.7308], ["Hf", 0.0028, 0.6815, 0.9328], ["O", 0.1399, 0.5783, 0.7379], ["O", 0.6987, 0.8281, 0.8111], ["O", 0.6738, 0.8606, 0.9621], ["O", 0.4156, 0.0302, 0.7914], ["O", 0.7978, 0.4253, 0.7491], ["Ti", 0.5378, 0.5123, 0.9228], ["O", 0.5138, 0.7919, 0.7317], ["Hf", 0.4473, 0.9301, 0.757], ["O", 0.4543, 0.5039, 0.8416], ["O", 0.1768, 0.2813, 0.8482], ["Hf", 0.6711, 0.0006, 0.931], ["Hf", 0.9452, 0.1425, 0.701], ["O", 0.2693, 0.1011, 0.7206], ["Ti", 0.3518, 0.6744, 0.9208], ["O", 0.8277, 0.1619, 0.6686], ["Hf", 0.6828, 0.2988, 0.7125], ["Ti", 0.0234, 0.1883, 0.8804], ["Ti", 0.6927, 0.8392, 0.7591], ["Hf", 0.8237, 0.2376, 0.7705], ["O", 0.3419, 0.7395, 0.7812], ["O", 0.9021, 0.1607, 0.8461], ["O", 0.6278, 0.4861, 0.7919], ["Ti", 0.8382, 0.7406, 0.8766], ["O", 0.3427, 0.1741, 0.6688], ["O", 0.486, 0.0162, 0.6698], ["O", 0.9782, 0.6897, 0.7217], ["O", 0.1642, 0.6408, 0.9113], ["O", 0.5373, 0.3701, 0.7201], ["Hf", 0.375, 0.3092, 0.8635], ["Ti", 0.9828, 0.5947, 0.7641], ["O", 0.1577, 0.8388, 0.9611], ["O", 0.9764, 0.2033, 0.7872], ["Ti", 0.1708, 0.041, 0.9331], ["O", 0.8254, 0.956, 0.7241], ["O", 0.9245, 0.6174, 0.8893], ["Ti", 0.3444, 0.0148, 0.6978], ["O", 0.5677, 0.3205, 0.8455], ["O", 0.3196, 0.1022, 0.8497], ["O", 0.4726, 0.4929, 0.6721], ["O", 0.3216, 0.0311, 0.9121], ["Hf", 0.7693, 0.4504, 0.8236], ["O", 0.9745, 0.4417, 0.7889], ["Ti", 0.095, 0.6024, 0.8689], ["O", 0.0265, 0.5343, 0.6725], ["O", 0.819, 0.1715, 0.9646], ["O", 0.9875, 0.4926, 0.9604], ["Hf", 0.0667, 0.3731, 0.824]]}, "structure_after_r2scan": {"lattice_angstrom": [[9.228, 5.328, 0.0], [-9.228, 5.328, 0.0], [0.0, 0.0, 43.284]], "sites_fractional": [["Si", 0.0046, 0.5032, 0.6344], ["Si", 0.1693, 0.8343, 0.6332], ["Si", 0.9967, 0.9935, 0.6339], ["Si", 0.1639, 0.3254, 0.6351], ["Si", 0.3345, 0.6656, 0.634], ["Si", 0.3364, 0.1664, 0.6316], ["Si", 0.4975, 0.4965, 0.6337], ["Si", 0.665, 0.8275, 0.6334], ["Si", 0.4997, 0.0015, 0.6328], ["Si", 0.6713, 0.3327, 0.6323], ["Si", 0.8307, 0.6616, 0.6313], ["Si", 0.8315, 0.1636, 0.6319], ["C", 0.1701, 0.668, 0.6192], ["C", 0.3328, 0.9991, 0.6177], ["C", 0.1648, 0.1618, 0.6192], ["C", 0.3297, 0.4958, 0.6198], ["C", 0.5004, 0.8324, 0.6195], ["C", 0.503, 0.334, 0.6186], ["C", 0.6639, 0.6622, 0.6182], ["C", 0.832, 0.9954, 0.6189], ["C", 0.6668, 0.1649, 0.6177], ["C", 0.8372, 0.4991, 0.6182], ["C", 0.0002, 0.8307, 0.619], ["C", 0.0014, 0.3333, 0.6199], ["Si", 0.1675, 0.667, 0.5753], ["Si", 0.3329, 0.9996, 0.5746], ["Si", 0.1658, 0.1655, 0.5753], ["Si", 0.3321, 0.4989, 0.5756], ["Si", 0.5, 0.8331, 0.5754], ["Si", 0.5009, 0.334, 0.575], ["Si", 0.6656, 0.6655, 0.5749], ["Si", 0.8328, 0.9986, 0.5751], ["Si", 0.6665, 0.1662, 0.5747], ["Si", 0.8344, 0.4996, 0.5749], ["Si", 0.0005, 0.8334, 0.5751], ["Si", 0.0008, 0.334, 0.5756], ["C", 0.1667, 0.5, 0.5605], ["C", 0.3333, 0.8333, 0.5605], ["C", 0.1667, 1.0, 0.5605], ["C", 0.3333, 0.3333, 0.5605], ["C", 0.5, 0.6667, 0.5605], ["C", 0.5, 0.1667, 0.5605], ["C", 0.6667, 0.5, 0.5605], ["C", 0.8333, 0.8333, 0.5605], ["C", 0.6667, 1.0, 0.5605], ["C", 0.8333, 0.3333, 0.5605], ["C", 0.0, 0.6667, 0.5605], ["C", 0.0, 0.1667, 0.5605], ["Si", 0.1667, 0.5, 0.5168], ["Si", 0.3333, 0.8333, 0.5168], ["Si", 0.1667, 1.0, 0.5168], ["Si", 0.3333, 0.3333, 0.5168], ["Si", 0.5, 0.6667, 0.5168], ["Si", 0.5, 0.1667, 0.5168], ["Si", 0.6667, 0.5, 0.5168], ["Si", 0.8333, 0.8333, 0.5168], ["Si", 0.6667, 1.0, 0.5168], ["Si", 0.8333, 0.3333, 0.5168], ["Si", 0.0, 0.6667, 0.5168], ["Si", 0.0, 0.1667, 0.5168], ["C", 0.1667, 0.6667, 0.5022], ["C", 0.3333, 0.0, 0.5022], ["C", 0.1667, 0.1667, 0.5022], ["C", 0.3333, 0.5, 0.5022], ["C", 0.5, 0.8333, 0.5022], ["C", 0.5, 0.3333, 0.5022], ["C", 0.6667, 0.6667, 0.5022], ["C", 0.8333, 0.0, 0.5022], ["C", 0.6667, 0.1667, 0.5022], ["C", 0.8333, 0.5, 0.5022], ["C", 0.0, 0.8333, 0.5022], ["C", 0.0, 0.3333, 0.5022], ["Si", 0.1667, 0.6667, 0.4586], ["Si", 0.3333, 0.0, 0.4586], ["Si", 0.1667, 0.1667, 0.4586], ["Si", 0.3333, 0.5, 0.4586], ["Si", 0.5, 0.8333, 0.4586], ["Si", 0.5, 0.3333, 0.4586], ["Si", 0.6667, 0.6667, 0.4586], ["Si", 0.8333, 0.0, 0.4586], ["Si", 0.6667, 0.1667, 0.4586], ["Si", 0.8333, 0.5, 0.4586], ["Si", 0.0, 0.8333, 0.4586], ["Si", 0.0, 0.3333, 0.4586], ["C", 1.0, 0.5, 0.4442], ["C", 0.1667, 0.8333, 0.4442], ["C", 0.0, 0.0, 0.4442], ["C", 0.1667, 0.3333, 0.4442], ["C", 0.3333, 0.6667, 0.4442], ["C", 0.3333, 0.1667, 0.4442], ["C", 0.5, 0.5, 0.4442], ["C", 0.6667, 0.8333, 0.4442], ["C", 0.5, 1.0, 0.4442], ["C", 0.6667, 0.3333, 0.4442], ["C", 0.8333, 0.6667, 0.4442], ["C", 0.8333, 0.1667, 0.4442], ["Si", 1.0, 0.5, 0.4004], ["Si", 0.1667, 0.8333, 0.4004], ["Si", 0.0, 0.0, 0.4004], ["Si", 0.1667, 0.3333, 0.4004], ["Si", 0.3333, 0.6667, 0.4004], ["Si", 0.3333, 0.1667, 0.4004], ["Si", 0.5, 0.5, 0.4004], ["Si", 0.6667, 0.8333, 0.4004], ["Si", 0.5, 1.0, 0.4004], ["Si", 0.6667, 0.3333, 0.4004], ["Si", 0.8333, 0.6667, 0.4004], ["Si", 0.8333, 0.1667, 0.4004], ["C", 0.1667, 0.6667, 0.3859], ["C", 0.3333, 0.0, 0.3859], ["C", 0.1667, 0.1667, 0.3859], ["C", 0.3333, 0.5, 0.3859], ["C", 0.5, 0.8333, 0.3859], ["C", 0.5, 0.3333, 0.3859], ["C", 0.6667, 0.6667, 0.3859], ["C", 0.8333, 0.0, 0.3859], ["C", 0.6667, 0.1667, 0.3859], ["C", 0.8333, 0.5, 0.3859], ["C", 0.0, 0.8333, 0.3859], ["C", 0.0, 0.3333, 0.3859], ["H", 0.1667, 0.6667, 0.3611], ["H", 0.3333, 0.0, 0.3611], ["H", 0.1667, 0.1667, 0.3611], ["H", 0.3333, 0.5, 0.3611], ["H", 0.5, 0.8333, 0.3611], ["H", 0.5, 0.3333, 0.3611], ["H", 0.6667, 0.6667, 0.3611], ["H", 0.8333, 0.0, 0.3611], ["H", 0.6667, 0.1667, 0.3611], ["H", 0.8333, 0.5, 0.3611], ["H", 0.0, 0.8333, 0.3611], ["H", 0.0, 0.3333, 0.3611], ["Si", 0.9948, 0.4983, 0.0005], ["Si", 0.1658, 0.8355, 0.9995], ["Si", 0.0023, 0.0021, 0.9996], ["Si", 0.1652, 0.3344, 0.9999], ["Si", 0.3352, 0.6688, 0.0005], ["Si", 0.3318, 0.1678, 0.0002], ["Si", 0.5016, 0.5025, 0.0006], ["Si", 0.6686, 0.8386, 0.9994], ["Si", 0.501, 0.0031, 0.9998], ["Si", 0.6603, 0.3315, 0.9992], ["Si", 0.8344, 0.6668, 0.9994], ["Si", 0.8309, 0.1693, 0.002], ["C", 0.165, 0.6669, 0.0134], ["C", 0.333, 0.0008, 0.0139], ["C", 0.1668, 0.1693, 0.0144], ["C", 0.3329, 0.5007, 0.014], ["C", 0.5004, 0.836, 0.0144], ["C", 0.4974, 0.3342, 0.0147], ["C", 0.6687, 0.6705, 0.0136], ["C", 0.8358, 0.0032, 0.0143], ["C", 0.6646, 0.1683, 0.0152], ["C", 0.8291, 0.4982, 0.0142], ["C", 0.9996, 0.8343, 0.0144], ["C", 0.9998, 0.3354, 0.0149], ["Si", 0.1662, 0.6668, 0.0578], ["Si", 0.3332, 0.9999, 0.0579], ["Si", 0.1668, 0.1672, 0.058], ["Si", 0.3331, 0.4997, 0.058], ["Si", 0.5002, 0.834, 0.058], ["Si", 0.4994, 0.3332, 0.0581], ["Si", 0.6674, 0.6677, 0.0577], ["Si", 0.8339, 0.0002, 0.058], ["Si", 0.6659, 0.167, 0.0584], ["Si", 0.8321, 0.4991, 0.0579], ["Si", 0.9998, 0.8335, 0.0579], ["Si", 1.0, 0.3337, 0.0584], ["C", 0.1667, 0.5, 0.0726], ["C", 0.3333, 0.8333, 0.0726], ["C", 0.1667, 1.0, 0.0726], ["C", 0.3333, 0.3333, 0.0726], ["C", 0.5, 0.6667, 0.0726], ["C", 0.5, 0.1667, 0.0726], ["C", 0.6667, 0.5, 0.0726], ["C", 0.8333, 0.8333, 0.0726], ["C", 0.6667, 1.0, 0.0726], ["C", 0.8333, 0.3333, 0.0726], ["C", 0.0, 0.6667, 0.0726], ["C", 0.0, 0.1667, 0.0726], ["Si", 0.1667, 0.5, 0.1163], ["Si", 0.3333, 0.8333, 0.1163], ["Si", 0.1667, 1.0, 0.1163], ["Si", 0.3333, 0.3333, 0.1163], ["Si", 0.5, 0.6667, 0.1163], ["Si", 0.5, 0.1667, 0.1163], ["Si", 0.6667, 0.5, 0.1163], ["Si", 0.8333, 0.8333, 0.1163], ["Si", 0.6667, 1.0, 0.1163], ["Si", 0.8333, 0.3333, 0.1163], ["Si", 0.0, 0.6667, 0.1163], ["Si", 0.0, 0.1667, 0.1163], ["C", 0.1667, 0.6667, 0.1309], ["C", 0.3333, 0.0, 0.1309], ["C", 0.1667, 0.1667, 0.1309], ["C", 0.3333, 0.5, 0.1309], ["C", 0.5, 0.8333, 0.1309], ["C", 0.5, 0.3333, 0.1309], ["C", 0.6667, 0.6667, 0.1309], ["C", 0.8333, 0.0, 0.1309], ["C", 0.6667, 0.1667, 0.1309], ["C", 0.8333, 0.5, 0.1309], ["C", 0.0, 0.8333, 0.1309], ["C", 0.0, 0.3333, 0.1309], ["Si", 0.1667, 0.6667, 0.1745], ["Si", 0.3333, 0.0, 0.1745], ["Si", 0.1667, 0.1667, 0.1745], ["Si", 0.3333, 0.5, 0.1745], ["Si", 0.5, 0.8333, 0.1745], ["Si", 0.5, 0.3333, 0.1745], ["Si", 0.6667, 0.6667, 0.1745], ["Si", 0.8333, 0.0, 0.1745], ["Si", 0.6667, 0.1667, 0.1745], ["Si", 0.8333, 0.5, 0.1745], ["Si", 0.0, 0.8333, 0.1745], ["Si", 0.0, 0.3333, 0.1745], ["C", 1.0, 0.5, 0.1889], ["C", 0.1667, 0.8333, 0.1889], ["C", 0.0, 0.0, 0.1889], ["C", 0.1667, 0.3333, 0.1889], ["C", 0.3333, 0.6667, 0.1889], ["C", 0.3333, 0.1667, 0.1889], ["C", 0.5, 0.5, 0.1889], ["C", 0.6667, 0.8333, 0.1889], ["C", 0.5, 1.0, 0.1889], ["C", 0.6667, 0.3333, 0.1889], ["C", 0.8333, 0.6667, 0.1889], ["C", 0.8333, 0.1667, 0.1889], ["Si", 1.0, 0.5, 0.2327], ["Si", 0.1667, 0.8333, 0.2327], ["Si", 0.0, 0.0, 0.2327], ["Si", 0.1667, 0.3333, 0.2327], ["Si", 0.3333, 0.6667, 0.2327], ["Si", 0.3333, 0.1667, 0.2327], ["Si", 0.5, 0.5, 0.2327], ["Si", 0.6667, 0.8333, 0.2327], ["Si", 0.5, 1.0, 0.2327], ["Si", 0.6667, 0.3333, 0.2327], ["Si", 0.8333, 0.6667, 0.2327], ["Si", 0.8333, 0.1667, 0.2327], ["C", 0.1667, 0.6667, 0.2473], ["C", 0.3333, 0.0, 0.2473], ["C", 0.1667, 0.1667, 0.2473], ["C", 0.3333, 0.5, 0.2473], ["C", 0.5, 0.8333, 0.2473], ["C", 0.5, 0.3333, 0.2473], ["C", 0.6667, 0.6667, 0.2473], ["C", 0.8333, 0.0, 0.2473], ["C", 0.6667, 0.1667, 0.2473], ["C", 0.8333, 0.5, 0.2473], ["C", 0.0, 0.8333, 0.2473], ["C", 0.0, 0.3333, 0.2473], ["H", 0.1667, 0.6667, 0.272], ["H", 0.3333, 0.0, 0.272], ["H", 0.1667, 0.1667, 0.272], ["H", 0.3333, 0.5, 0.272], ["H", 0.5, 0.8333, 0.272], ["H", 0.5, 0.3333, 0.272], ["H", 0.6667, 0.6667, 0.272], ["H", 0.8333, 0.0, 0.272], ["H", 0.6667, 0.1667, 0.272], ["H", 0.8333, 0.5, 0.272], ["H", 0.0, 0.8333, 0.272], ["H", 0.0, 0.3333, 0.272], ["O", 0.0259, 0.01, 0.962], ["O", 0.1279, 0.0431, 0.7894], ["Ti", 0.7365, 0.9623, 0.8461], ["O", 0.3704, 0.3133, 0.7631], ["O", 0.5973, 0.0051, 0.8535], ["O", 0.8403, 0.8268, 0.7829], ["Ti", 0.5844, 0.601, 0.8187], ["O", 0.9344, 0.4377, 0.8464], ["Ti", 0.5049, 0.1751, 0.9328], ["O", 0.3001, 0.8412, 0.7215], ["O", 0.8424, 0.2136, 0.7256], ["O", 0.6342, 0.1589, 0.9116], ["O", 0.6953, 0.67, 0.7288], ["Ti", 0.1364, 0.6678, 0.7027], ["O", 0.2068, 0.5411, 0.8467], ["O", 0.3909, 0.5059, 0.7252], ["O", 0.3444, 0.668, 0.6732], ["O", 0.0294, 0.8517, 0.8447], ["O", 0.5308, 0.0973, 0.7267], ["O", 0.8827, 0.1188, 0.9143], ["O", 0.3447, 0.6721, 0.9628], ["O", 0.8511, 0.9293, 0.8739], ["O", 0.6348, 0.3158, 0.9618], ["Ti", 0.4957, 0.6687, 0.6959], ["Hf", 0.5141, 0.1052, 0.8303], ["O", 0.2276, 0.4165, 0.7889], ["O", 0.1654, 0.1476, 0.9001], ["O", 0.4817, 0.3314, 0.9068], ["O", 0.5116, 0.5072, 0.963], ["O", 0.1122, 0.7871, 0.774], ["Ti", 0.316, 0.5696, 0.7616], ["O", 0.2152, 0.7723, 0.8681], ["O", 0.3937, 0.5374, 0.9084], ["Hf", 0.9966, 0.3248, 0.9363], ["O", 0.6779, 0.9895, 0.7703], ["O", 0.5144, 0.0188, 0.9616], ["O", 0.7039, 0.2404, 0.8058], ["O", 0.979, 0.9798, 0.6729], ["O", 0.1795, 0.8415, 0.6718], ["Hf", 0.3301, 0.2956, 0.7052], ["O", 0.8255, 0.6596, 0.6687], ["O", 0.0486, 0.3523, 0.8909], ["O", 0.7447, 0.6136, 0.8451], ["O", 0.8992, 0.6149, 0.7984], ["Ti", 0.1701, 0.2129, 0.7719], ["O", 0.507, 0.8415, 0.9098], ["Ti", 0.5487, 0.4729, 0.7551], ["Ti", 0.0167, 0.8455, 0.7986], ["Ti", 0.1881, 0.9172, 0.8733], ["O", 0.6535, 0.8013, 0.6715], ["O", 0.0456, 0.8607, 0.9079], ["O", 0.5247, 0.6241, 0.777], ["O", 0.6902, 0.3361, 0.6693], ["O", 0.1502, 0.3329, 0.9617], ["O", 0.7069, 0.6631, 0.9055], ["Hf", 0.8779, 0.7818, 0.7038], ["O", 0.8509, 0.6605, 0.9619], ["O", 0.1554, 0.2953, 0.6735], ["O", 0.3271, 0.1573, 0.9619], ["O", 0.1314, 0.2277, 0.7306], ["Hf", 0.0043, 0.673, 0.9345], ["O", 0.1492, 0.5658, 0.736], ["O", 0.6394, 0.7912, 0.8273], ["O", 0.675, 0.8618, 0.9623], ["O", 0.4266, 0.0137, 0.792], ["O", 0.8078, 0.4157, 0.7482], ["Ti", 0.5411, 0.5152, 0.9224], ["O", 0.5262, 0.7872, 0.7302], ["Hf", 0.4583, 0.9197, 0.7565], ["O", 0.4459, 0.4756, 0.8429], ["O", 0.1689, 0.2549, 0.8483], ["Hf", 0.6725, 0.0049, 0.9326], ["Hf", 0.9572, 0.14, 0.7005], ["O", 0.275, 0.0937, 0.7211], ["Ti", 0.3551, 0.6767, 0.9217], ["O", 0.834, 0.1573, 0.6691], ["Hf", 0.6892, 0.2875, 0.7122], ["Ti", 0.0057, 0.1543, 0.8792], ["Ti", 0.713, 0.8361, 0.7563], ["Hf", 0.8304, 0.2261, 0.7712], ["O", 0.3437, 0.7259, 0.7796], ["O", 0.8981, 0.1554, 0.8435], ["O", 0.6267, 0.4713, 0.7929], ["Ti", 0.8523, 0.734, 0.8771], ["O", 0.3469, 0.1716, 0.6693], ["O", 0.4893, 0.0121, 0.6698], ["O", 0.9883, 0.6872, 0.7215], ["O", 0.152, 0.6043, 0.9157], ["O", 0.5496, 0.3669, 0.7198], ["Hf", 0.3662, 0.2843, 0.865], ["Ti", 0.9872, 0.583, 0.765], ["O", 0.1591, 0.8364, 0.9612], ["O", 0.9852, 0.1916, 0.7861], ["Ti", 0.1688, 0.0363, 0.9337], ["O", 0.8564, 0.949, 0.7264], ["O", 0.9224, 0.6063, 0.891], ["Ti", 0.3474, 0.0054, 0.6977], ["O", 0.5655, 0.3076, 0.8464], ["O", 0.322, 0.0811, 0.8504], ["O", 0.4791, 0.4946, 0.6718], ["O", 0.323, 0.0281, 0.9117], ["Hf", 0.7649, 0.4413, 0.8248], ["O", 0.9881, 0.4325, 0.788], ["Ti", 0.0903, 0.5606, 0.8721], ["O", 0.0283, 0.5289, 0.6722], ["O", 0.8267, 0.1801, 0.9641], ["O", 0.9838, 0.4893, 0.9616], ["Hf", 0.0708, 0.3581, 0.8242]]}, "definitions": "The barrier for holes is the channel's valence edge less the insulator's, and that for electrons is the insulator's conduction edge less the channel's. By our own rule, the glass's valence edge passes over one filled level for every 20 anions, which in oxides usually puts it 0.2 to 0.7 eV under the highest, and with nitrogen can put it further. Its conduction edge passes over up to as many empty levels that are spread over fewer than ten atoms.", "run_times": ["r²SCAN and HSE06 on the channel's crystal (8 atoms): 8 s on 16 vCPUs (Intel Xeon).", "melt, quench and vibrations of the glass with PET-MAD, 6 runs (105 atoms): 894 to 1,101 s each on 4 vCPUs (Intel Xeon).", "r²SCAN relaxation of the glass in the DFT code, 6 runs (105 atoms): 194 to 494 s each on 16 vCPUs (AMD EPYC).", "levels of the glass in the DFT code, once with HSE06 and twice with dielectric-dependent PBE0, 6 runs (105 atoms): 345 to 821 s each on 16 vCPUs (AMD EPYC, Intel Xeon).", "melt and quench of the insulator on the channel with PET-MAD, 10 runs (276 atoms): 770 to 1,872 s each on 16 vCPUs (AMD EPYC, Intel Xeon).", "r²SCAN relaxation of the stack in the DFT code, 10 runs (372 atoms): 232 to 627 s each on 16 vCPUs (AMD EPYC, Intel Xeon)."]}